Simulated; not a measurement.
{"formula": "Ba2UO5", "space_group": "C2/c", "property": "Bader charges", "method": {"name": "r²SCAN, with Bader's analysis of the density", "program": "our DFT code", "known_error": "In our tests on over 100 crystals, our DFT code's and VASP's mean charges of an element differed by 0.01 e in the median, and by about 0.3 e at most, in perchlorates, where our DFT code's match a calculation with all the electrons."}, "notes": ["Sites are numbered by element in the order of the structure's list, and are given only where an element's atoms differ by 0.05 e or more.", "A Bader charge is not an oxidation state: in a salt it's usually smaller, and in an alloy it also counts how the atoms share the space.", "Our own script averages the atoms' charges, and gives any maximum of the density on a bond between two like atoms of a non-metal or metalloid to those atoms.", "The values leave out spin–orbit coupling.", "The remaining notes are on the crystal's structure and ground state.", "Where empty 5f levels set the gap, that in r²SCAN can be far narrower than a hybrid functional's, and we haven't tested it against measurement.", "With spin–orbit coupling a gap in r²SCAN is usually too narrow, so it needn't be nearer the real one than the gap without."], "values": {"mean_charges_e": {"Ba": 1.59, "U": 2.95, "O": -1.23}, "charges_of_unlike_sites_e": {"O1": -1.25, "O2": -1.2, "O3": -1.25}, "mean_basin_volumes_Å3": {"Ba": 25.1, "U": 14.6, "O": 16.3}}, "structure": {"cell": {"a": 12.265, "b": 5.998, "c": 8.452, "beta": 109.87}, "sites": [["Ba", "8f", 0.1676, 0.4662, 0.3322], ["U", "4a", 0, 0, 0], ["O", "4e", 0, 0.1138, 0.25], ["O", "8f", 0.1283, 0.2212, 0.0338], ["O", "8f", 0.1298, 0.2352, 0.5932]], "relaxed_in": "r²SCAN", "starting_structure": "a calculated one from the Alexandria database"}, "ground_state": {"method": "r²SCAN", "program": "our DFT code", "energy_above_hull_meV_per_atom": 0, "magnetic_order": "none"}, "run_times": {"this_property": ["Our DFT code, r²SCAN single point with Bader charges (16 atoms, 162 k-points): 30 s on 16 vCPUs (Intel Xeon)."]}}